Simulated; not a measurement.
{"formula": "TiNb5", "space_group": "Cmmm", "property": "optical response and colour of a metal", "method": {"name": "r²SCAN", "program": "dft", "known_error": "In our tests on 21 metals, its reflectance near 633 nm missed the measured one by 4 percentage points in the median, but by 19 to 28 in copper, TiN and AuAl₂, and in an earlier test by 38 in VN."}, "notes": ["The spectrum is that of independent particles, without local fields or spin–orbit coupling. The free electrons' damping isn't calculated, but taken as 0.1 eV. The transitions between bands are smeared by 0.1 eV, and their lifetimes, which would smooth peaks and dips, are left out.", "A reflectance is a flat surface's at normal incidence, and the colour is that of its mirror reflection in daylight. They and ε are means over polarisations. The film is free-standing and has that mean ε, and the sunlight is AM1.5G. The sphere is far smaller than the wavelength, and a value for a range is a mean over photon energy.", "The lowest plasmon is taken as the first energy at which ε₁ rises through zero with an ε₂ under 2, or under 5 if that zero is sharp. The strongest peak of energy loss can lie far higher. Over 8 eV ε₁ often grazes zero, so the plasmon can be many eV wide, and another zero could have counted. Its energy hasn't been tested against measurement."], "caution": "The crystal's structure or ground state is in some doubt; see the notes after the results.", "structure": {"cell": {"a": 4.651, "b": 9.823, "c": 4.691}, "sites": [["Ti", "2a", 0, 0, 0], ["Nb", "2c", 0.5, 0, 0.5], ["Nb", "4i", 0, 0.3279, 0], ["Nb", "4j", 0, 0.1665, 0.5]], "relaxed_in": "r²SCAN", "starting_structure": "a calculated one from the Alexandria database"}, "values": {"unscreened_plasma_energy_of_free_electrons_eV": 6.4, "least_unscreened_plasma_energy_over_polarisations_eV": 5.62, "polarisation_of_plasmon_and_onset": "along c", "lowest_plasmon_eV": 10.52, "interband_onset_eV": null, "reflectance_percent": {"450 nm": 55, "550 nm": 52, "633 nm": 56, "650 nm": 58}, "permittivity_at_633_nm": {"ε1": -4.5, "ε2": 16}, "interband_ε2": {"0.5 eV": 116, "0.75 eV": 51, "1 eV": 26, "1.25 eV": 20, "1.5 eV": 17, "2 eV": 15, "3 eV": 17, "5 eV": 16}, "plasmonic_quality_−ε1/ε2_at_633_nm": 0.29, "colour_CIELAB": {"L*": 78, "a*": 3, "b*": -2, "C*": 3}, "sunlight_absorbed_by_an_opaque_piece_percent": 31, "daylight_through_a_10_nm_film_percent": 25, "width_of_hyperbolic_range_eV": 0.0, "absorption_of_a_small_sphere_in_water_um2_per_um3": {"400 to 700 nm": 14, "700 to 1350 nm": 3.8}, "mean_interband_ε2_from_800_to_2500_nm": 38}, "ground_state": {"method": "r²SCAN", "program": "dft", "energy_above_hull_meV_per_atom": 26, "magnetic_order": "none"}, "notes_on_the_results": {"notes": ["The free electrons' plasma energy is 6.40 eV (6.7 along a, 5.6 along b and 6.8 along c). The plasmon is given for light polarised along c, where the crystal conducts best. That polarisation's ε₁ first rises through zero at 2.24 eV, but with an ε₂ of 17 that is too damped to count as a plasmon. The lowest zero that is sharp, or has little loss, is the plasmon at 10.52 eV.", "Up to 8 eV, the mean ε₂ of the transitions between bands has local peaks of 20 at 2.6 eV and 23 at 4.5 eV. For light polarised along c, the ε₂ of the transitions between bands is already over 1 at 0.3 eV, the lowest energy that is looked at, so no onset is given. A clear window, in which it stays under 1 just above the plasmon, is looked for only where the plasmon lies under 5 eV.", "At 633 nm, depending on the polarisation, it reflects 54% along a, 59% along b and 56% along c, a contrast of 5 points.", "The absorption of a small sphere of it in water has no strong, clear peak between 0.5 and 5 eV. The sphere's plasmon needs ε₁ near −3.5 and a small ε₂.", "From 2.15 eV to 2.64 eV, ε₁ is negative for one polarisation and positive for another, and that is the widest of several such stretches. But to count as hyperbolic it has to be larger in size than ε₂ in both, and no such range is 0.05 eV wide. Within that stretch it comes nearest at 2.27 eV, where ε is 1.7 + 18i along a, −1.7 + 18i along b and 0.35 + 17i along c.", "The remaining notes are on the crystal's structure and ground state.", "Another structure of this formula, one from Alexandria in space group Cmmm too but with its atoms arranged differently, lies 5 meV per atom below the crystal."]}, "run_times": {"this_property": ["r²SCAN single point with independent-particle optics (6 atoms, 640 k-points, 320-point k-mesh for the optics, 104 bands, k·p interpolation between the k-points): 59 s on 4 vCPUs (Intel Xeon)."]}}